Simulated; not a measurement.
{"formula": "KVCl2F", "space_group": "P4/mmm", "property": "magnetocrystalline anisotropy and orbital moments", "method": {"name": "r²SCAN with spin–orbit coupling, in the projected form, by second variation", "program": "dft", "known_error": "On insulators with first-row d³ or high-spin d⁵ ions in our tests, it missed the measured anisotropy by up to 0.35 meV per magnetic atom. On eight of those in the DFT code, second variation missed by up to 0.13 meV, which was half of that crystal's measured value, and gave the wrong sign for one with a tiny anisotropy. r²SCAN has no unique form for spins that can tilt. On 60 random magnets with small cells, in the DFT code but with older PAW data and coarser k-meshes, the spin–orbit part in its multicollinear form, which we trust less, differed from the projected form's by a median of 21%, and had the other sign for 6. In the projected form, second variation came within 10% of self-consistent runs for 56 of the 58 of those that had both."}, "notes": ["Spin–orbit coupling is added to the collinear state by second variation. In r²SCAN the spin moments within atomic spheres are V ±2.19 μB. This calculation leaves out the U, so its moments and gap differ from the ground state's. Without spin–orbit coupling, and on a rough k-mesh, the gap is about 1.9 eV.", "The anisotropy is for 0 K, and includes the dipolar energy. We haven't tested the orbital moments against measurements.", "The remaining notes are on the crystal's structure and ground state.", "In our tests on five chlorides and bromides, the gap in r²SCAN with a U was up to 1.5 eV too narrow. We have tested no fluoride, whose gap may be several eV too narrow.", "r²SCAN+U can choose the wrong magnetic order, or give one to a crystal that really has none."], "caution": "Some of these results are doubtful; see the notes after them.", "structure": {"cell": {"a": 5.056, "c": 4.089}, "sites": [["K", "1a", 0, 0, 0], ["V", "1d", 0.5, 0.5, 0.5], ["Cl", "2e", 0, 0.5, 0.5], ["F", "1c", 0.5, 0.5, 0]], "relaxed_in": "r²SCAN+U (U = 1 eV on V)", "starting_structure": "a calculated one from the Alexandria database"}, "values": {"anisotropy_constant_MJ_per_m3": -0.018, "anisotropy_energy_meV_per_magnetic_atom": -0.012, "easy_plane_at_right_angles_to": "c", "direction_is_clear_of_the_known_error": false, "orbital_moments_μB": {"spins along c": {"V": -0.027}, "spins along a": {"V": -0.027}}}, "ground_state": {"method": "r²SCAN+U", "program": "dft", "energy_above_hull_meV_per_atom": 40, "magnetic_order": "antiferromagnetic"}, "notes_on_the_results": {"notes": ["In the calculated order, spins are opposed in all of the V–V pairs at 4.09 Å and in all at 5.06 Å. The real crystal's pattern can be another.", "The spins come out lying in the plane at right angles to c. Along c they cost 0.0119 meV per magnetic atom more, so K = −0.0182 MJ/m³. K is less than semilocal functionals usually miss by in an insulator, so which direction is easier isn't settled.", "In meV per magnetic atom, the energy along a less that along c is made of −0.0082 from spin–orbit coupling in second variation and −0.0037 from the dipolar fields between the atoms (without a sample's shape). Half the change in each element's spin–orbit energy is K −0.0002, V −0.0045, Cl +0.0002, F −0.0034. That splits what two elements cause together equally between them, and would add up to the first part if second order were exact.", "Orbital moments are means over a site's atoms, projected on orthogonalised (Löwdin) atomic orbitals, in second variation, and positive where parallel to the atom's spin.", "The dipolar part is summed over the spin density of the run without spin–orbit coupling. It leaves out each atom's field on itself, taking an atom to be all the points that lie nearest to it. With touching spheres as the atoms, it would be −0.0127 meV per magnetic atom, in place of −0.0037.", "In its projected form, r²SCAN sees the spin density only along the direction that is being tested, so a tilt of the spins away from that direction has no exchange field.", "The finest k-mesh has 600 points, with a smearing of 0.05 eV. The directions are compared by their free energies at that smearing. The PAW data and the cutoff, of 627 eV, are the defaults of the DFT code."]}, "run_times": {"this_property": ["r²SCAN single point (10 atoms, 75 k-points, spin-polarised): 12 s on 4 vCPUs (Intel Xeon).", "NumPy and SciPy, dipolar sum over the spin density: 6 s on 4 vCPUs (Intel Xeon).", "r²SCAN single point with force-theorem magnetic anisotropy, continued from the converged state (10 atoms, 75 k-points, 600-point k-mesh for the non-self-consistent bands, spin-polarised): 1.7 min on 4 vCPUs (Intel Xeon).", "Together these used 7.9 vCPU-minutes."]}}